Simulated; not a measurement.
{"formula": "Zr3PdPt2Zn2In", "space_group": "Amm2", "property": "relaxed structure and formation energy", "method": {"name": "r²SCAN", "program": "dft", "known_error": "On alloys and other crystals with few anions or none in our tests, it missed measured formation enthalpies by 0.05 eV per atom and volumes by 1.5% on average. Its competing phases and elements may have used any of our builds. Put on one zero, their energies agreed within 0.13 meV per atom in nine of ten, but about one magnetic run in fifty ended in another state."}, "notes": ["A learned potential took the relaxation's first steps, and DFT finished it. No distortion of lower symmetry was looked for, except any that an order of spins or orbitals brings, so the crystal may be unstable against one.", "The values with spin–orbit coupling rest on a further run, with no atom moved. All the others leave it out.", "The hull is built from a list of measured and predicted phases of these elements, in the same method. Most of those were relaxed by a learned potential and then loosely by DFT, which in a few left the potential's cell as it was.", "In our tests the cohesive energies of 22 transition metals missed by 0.4 eV per atom on average, and a compound carries its elements' errors in proportion.", "The states at the Fermi level are averaged over about 0.1 eV.", "A label such as Zr1 counts that element's sites, in the structure's order.", "Our list of phases has no other structure of this formula, so none was compared."], "values": {"formation_energy_eV_per_atom": -0.837, "energy_above_hull_meV_per_atom": 0, "cohesive_energy_eV_per_atom": 5.05, "band_gap_eV": 0.0, "states_at_fermi_level_per_eV_per_atom": 0.53, "unenhanced_sommerfeld_coefficient_mJ_per_K2_per_mol_of_atoms": 1.26, "density_g_per_cm3": 10.37, "volume_Å3_per_atom": 18.07, "magnetic_order": "none", "formation_energy_with_spin_orbit_eV_per_atom": -0.837, "band_gap_with_spin_orbit_eV": 0.0, "states_at_fermi_level_with_spin_orbit_per_eV_per_atom": 0.56, "dimensions_of_bonding": 3, "is_polar": true, "nearest_neighbours_Å": {"Pd–Zn": 2.58, "Pd–In": 2.68, "Pt–Zn": 2.69, "Zr–Pd": 2.75, "Zr–Pt": 2.75}, "neighbours": {"Zr1": "1 Pd at 2.75 Å, 4 Pt at 2.84 Å, 4 Zn at 3.11 Å, 2 In at 3.12 Å and 2 Zr at 3.50 Å", "Zr2": "4 Pt (2 at 2.75 and 2 at 2.90 Å), 4 Zn (2 at 2.93 and 2 at 3.13 Å), 1 Pd at 3.07 Å, 2 In at 3.18 Å and 2 Zr at 3.50 Å", "Pd": "4 Zn at 2.58 Å, 2 In at 2.68 Å and 3 Zr (1 at 2.75 and 2 at 3.07 Å)", "Pt": "2 Zn at 2.69 and 2.70 Å, 6 Zr (2 at 2.75, 2 at 2.84 and 2 at 2.90 Å) and 1 In at 2.79 Å", "Zn": "2 Pd at 2.58 Å, 2 Pt at 2.69 and 2.70 Å and 6 Zr (2 at 2.93, 2 at 3.11 and 2 at 3.13 Å)", "In": "2 Pd at 2.68 Å, 2 Pt at 2.79 Å and 6 Zr (2 at 3.12 and 4 at 3.18 Å)"}, "shortest_distances_of_other_pairs_Å": {"Zn–In": 3.32, "Zn–Zn": 3.41, "Pd–Pd": 3.5, "Pt–Pt": 3.5, "In–In": 3.5}, "lowest_mixture_of_other_formulas": [{"formula": "Zr3PdPt2Zn3", "space_group": "P-62m", "share_of_atoms": 0.667, "formation_energy_eV_per_atom": -0.824, "structure_is_from": "OQMD"}, {"formula": "Zr3PdPt2In3", "space_group": "P-62m", "share_of_atoms": 0.333, "formation_energy_eV_per_atom": -0.863, "structure_is_from": "OQMD"}], "energy_above_that_mixture_meV_per_atom": 0}, "structure": {"cell": {"a": 3.504, "b": 12.627, "c": 7.35}, "sites": [["Zr", "2a", 0, 0, 0], ["Zr", "4d", 0, 0.2076, 0.4087], ["Pd", "2a", 0, 0, 0.6263], ["Pt", "4e", 0.5, 0.1672, 0.1021], ["Zn", "4e", 0.5, 0.1352, 0.7383], ["In", "2b", 0.5, 0, 0.3508]], "relaxed_in": "r²SCAN", "before_relaxation": {"source": "a calculated one from the Open Quantum Materials Database", "space_group": "Amm2", "cell": {"a": 3.549, "b": 12.656, "c": 7.397}, "sites": [["Zr", "2a", 0, 0, 0], ["Zr", "4d", 0, 0.2079, 0.4068], ["Pd", "2a", 0, 0, 0.6229], ["Pt", "4e", 0.5, 0.1681, 0.1013], ["Zn", "4e", 0.5, 0.1334, 0.739], ["In", "2b", 0.5, 0, 0.3485]]}}, "notes_on_the_results": {"notes": ["The formation energy is relative to ω-Zr (lower in r²SCAN than its usual form), fcc Pd (ferromagnetic in r²SCAN, unlike the real metal; the moments lower that metal by about 10 meV per Pd atom), fcc Pt, hcp Zn and tetragonal In.", "No lower state came from starting with parallel or opposed spins."]}, "run_times": {"relaxation_and_ground_state": ["The learned potential PET-MAD, first guess at the structure, which DFT may not use (9 atoms): 9 s on 4 vCPUs (AMD EPYC).", "r²SCAN single point, 9 runs (9 atoms): from 11 s (224 k-points, light settings) to 32 s (528 k-points) on 4 vCPUs (AMD EPYC), summing to 3.1 min.", "r²SCAN single point, 5 runs (spin-polarised, light settings): from 14 s (9 atoms, 224 k-points) to 23 s (18 atoms, 5×5×5 k-mesh) on 16 vCPUs (AMD EPYC), summing to 94 s.", "r²SCAN relaxation, 2 runs (9 atoms, 5 steps): 14 s (275 k-points) and 24 s (528 k-points) on 16 vCPUs (AMD EPYC).", "r²SCAN single point with band energies (9 atoms, 288 k-points, bands at 228 k-points): 14 s on 16 vCPUs (AMD EPYC).", "r²SCAN single point with density of states (9 atoms, 128 k-points, 1,024-point k-mesh for the density of states): 15 s on 16 vCPUs (AMD EPYC).", "r²SCAN+SOC single point with density of states (9 atoms, 128 k-points, 1,024-point k-mesh for the density of states): 39 s on 16 vCPUs (AMD EPYC).", "Together these used 66 vCPU-minutes."]}}